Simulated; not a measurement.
{"formula": "KBe2(BO3)F2", "space_group": "R-3c", "property": "Seebeck coefficient against doping and temperature", "of": {"carriers": "electrons"}, "method": {"name": "Boltzmann equation at a constant relaxation time, on HSE06's bands with spin–orbit coupling, as our own script fitted them to its levels and r²SCAN's", "program": "The DFT code and BoltzTraP2 26.3.1", "known_error": "In our only tests with gaps over 1 eV in r²SCAN, on three oxides and TiCoSb, whose gaps reach 2.2 eV, it fell short of all 14 measured coefficients, typically by a third."}, "notes": ["BoltzTraP2 interpolated the bands from 71 k-points that symmetry leaves distinct, and misses further points near the edges by about 1 meV.", "Each mass is that of one parabolic band with as many electrons and the same conductivity or Seebeck coefficient.", "The values without an axis are for grains of all orientations side by side.", "While one sign of carrier conducts, the coefficient depends on how the relaxation time changes with energy, and not on its length. The second set of values has scattering in proportion to the density of states, which in doped crystals missed measurements by more, nearly always falling short, and sometimes had the wrong sign.", "Doping only moves the Fermi level in the static crystal's bands, which is crude at 10²¹ per cm³. Phonon drag and polarons are left out, and whether the crystal can be so doped or so heated isn't calculated.", "The remaining notes are on the crystal's structure and ground state.", "The gap in r²SCAN is typically 20 to 30% too narrow, by our tests."], "caution": "Some of these results are doubtful; see the notes after them.", "structure": {"cell": {"a": 4.425, "c": 37.071}, "sites": [["K", "6b", 0, 0, 0], ["Be", "12c", 0, 0, 0.0988], ["B", "6a", 0, 0, 0.25], ["O", "18e", 0.3094, 0, 0.25], ["F", "12c", 0, 0, 0.1398]], "relaxed_in": "r²SCAN", "starting_structure": "a measured one from the Crystallography Open Database"}, "values": {"net_doping_per_cm3": [1e+18, 1e+19, 1e+20, 1e+21], "seebeck_coefficient_microvolt_per_K": {"300 K": [-424, -232, -77, null], "600 K": [-515, -319, -142, null], "900 K": [-570, -373, -187, null]}, "seebeck_coefficient_with_scattering_by_density_of_states_microvolt_per_K": {"300 K": [-375, -188, -51, null], "600 K": [-467, -272, -104, null], "900 K": [-522, -325, -146, null]}, "seebeck_coefficient_by_axis_microvolt_per_K": {"a": {"300 K": [-424, -232, -79, null], "600 K": [-515, -319, -141, null], "900 K": [-568, -371, -184, null]}, "c": {"300 K": [-424, -232, -75, null], "600 K": [-515, -319, -143, null], "900 K": [-572, -375, -190, null]}}, "conductivity_over_relaxation_time_1e18_per_ohm_m_s": {"300 K": [0.048, 0.48, 4.7, null], "600 K": [0.047, 0.47, 4.6, null], "900 K": [0.047, 0.47, 4.6, null]}, "conductivity_over_relaxation_time_by_axis_1e18_per_ohm_m_s": {"a": {"300 K": [0.044, 0.44, 4.3, null], "600 K": [0.043, 0.43, 4.3, null], "900 K": [0.043, 0.43, 4.2, null]}, "c": {"300 K": [0.056, 0.56, 5.4, null], "600 K": [0.055, 0.55, 5.3, null], "900 K": [0.054, 0.54, 5.4, null]}}, "fermi_level_above_the_conduction_band_bottom_eV": {"300 K": [-0.06, 0.0, 0.13, null], "600 K": [-0.18, -0.06, 0.11, null], "900 K": [-0.32, -0.13, 0.08, null]}, "conductivity_mass_in_electron_masses": {"300 K": [0.59, 0.59, 0.6, null], "600 K": [0.6, 0.6, 0.61, null], "900 K": [0.6, 0.6, 0.61, null]}, "seebeck_mass_in_electron_masses": {"300 K": [0.58, 0.58, 0.58, null], "600 K": [0.59, 0.59, 0.61, null], "900 K": [0.6, 0.6, 0.61, null]}, "highest_power_factor_over_relaxation_time_1e10_W_per_m_K2_s": {"300 K": 3.2, "600 K": 9.6, "900 K": 18}, "doping_at_that_power_factor_per_cm3": {"300 K": 4e+19, "600 K": 2e+20, "900 K": 2e+20}, "seebeck_coefficient_at_that_power_factor_microvolt_per_K": {"300 K": -130, "600 K": -93, "900 K": -128}, "with_a_coefficient_of_at_least_100_microvolt_per_K": {"highest_power_factor_over_relaxation_time_1e10_W_per_m_K2_s": {"600 K": 9.6}, "doping_at_that_power_factor_per_cm3": {"600 K": 2e+20}, "seebeck_coefficient_at_that_power_factor_microvolt_per_K": {"600 K": -100}}, "gap_of_these_bands_eV": 8.12}, "ground_state": {"method": "r²SCAN", "program": "dft", "energy_above_hull_meV_per_atom": 0, "magnetic_order": "none"}, "notes_on_the_results": {"notes": ["The bands are r²SCAN's, corrected by a fit to HSE06's own levels at 50 k-points. Near the edges the fit misses a point that is left out of it by about 1 meV, on average.", "The bands have a gap of 8.12 eV, against a gap of 6.93 eV in r²SCAN with spin–orbit coupling.", "Within 0.3 eV of their bottom, the conduction bands have minima at Γ (one valley).", "A null Seebeck coefficient at one doping is where the Fermi level would lie over 0.5 eV beyond the gap, which wasn't calculated.", "The highest power factor is sought among the dopings of 10¹⁷ to 10²¹ per cm³ that give the coefficient the carriers' own sign, and leave the Fermi level within 0.5 eV of the gap. At 600 K its coefficient is under 100 μV/K in size, so the carriers' own conduction of heat would leave a poor thermoelectric."]}, "run_times": {"this_property": ["r²SCAN+SOC single point with band energies, 4 runs (18 atoms, 50 k-points): from 12 s (bands at 29 k-points) to 24 s (bands at 42 k-points) on 16 vCPUs (Intel Xeon), summing to 64 s.", "Gaussian-process model of a hybrid's correction to the bands, 3 runs: 2 to 3 s each on 4 vCPUs (AMD EPYC), summing to 7 s.", "HSE06+SOC single point with band energies, 2 runs (18 atoms, 16 k-points, light settings): 2.4 min (bands at 20 k-points) and 4.0 min (bands at 26 k-points) on 16 vCPUs (Intel Xeon).", "BoltzTraP2, band interpolation and Boltzmann transport (18 atoms, 10 bands, 71 irreducible k-points): 5 s on 4 vCPUs (AMD EPYC).", "BoltzTraP2, band interpolation and search for valleys (18 atoms, 10 bands, 71 irreducible k-points): 3 s on 4 vCPUs (AMD EPYC).", "Together these used 2.0 vCPU-hours."]}}